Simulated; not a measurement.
{"formula": "CaCuO2", "space_group": "P4/mmm", "property": "infrared spectrum", "method": {"name": "PBEsol+U (U = 7 eV on Cu), from the harmonic vibrations at Γ and the Born charges", "program": "dft", "known_error": "In our tests of r²SCAN on 200 measured infrared and Raman lines of 41 crystals, half of the frequencies were within 1.6% and nine in ten within 7%, soft ones worst, but no intensity was compared with a measurement; none of those tests was on a magnet or was in PBEsol+U."}, "notes": ["By symmetry, the optical modes are 2A2u + 3Eu, seen in infrared spectra alone; and B2u, seen in neither.", "Only a few kinds of bond are examined in naming a mode's motion, so it may also stretch others.", "The lines are at their harmonic, transverse frequencies. Stability away from Γ wasn't calculated. Intensities are areas, averaged over directions and for a mole of the formula as it's written. A relative one has the largest as 100, and is null where symmetry forbids the line. Brackets give the direction of the field that is absorbed. Only the main shares of the kinetic energy are given.", "The remaining notes are on the crystal's structure and ground state.", "r²SCAN can choose the wrong magnetic order, or give one to a crystal that really has none."], "caution": "The crystal's structure or ground state is in some doubt; see the notes after the results.", "structure": {"cell": {"a": 3.837, "c": 3.162}, "sites": [["Ca", "1a", 0, 0, 0], ["Cu", "1d", 0.5, 0.5, 0.5], ["O", "2e", 0, 0.5, 0.5]], "relaxed_in": "r²SCAN", "starting_structure": "a guess, made by putting other elements into another crystal's structure, and relaxing or resizing it with learned potentials"}, "values": {"infrared_active_lines": 5, "strongest_line_cm-1": 601, "its_intensity_km_per_mol": 1380, "total_intensity_km_per_mol": 2638, "highest_polar_longitudinal_frequency_cm-1": 662, "lines": [{"frequency_cm-1": 93, "symmetry": "B2u", "relative_intensity": null, "raman_active": false, "kinetic_energy": "O 100%"}, {"frequency_cm-1": 158, "symmetry": "A2u (∥ c)", "relative_intensity": 4, "raman_active": false, "kinetic_energy": "Ca 56%, Cu 43%"}, {"frequency_cm-1": 216, "symmetry": "Eu (⊥ c)", "relative_intensity": 20, "raman_active": false, "kinetic_energy": "Ca 70%, Cu 23%"}, {"frequency_cm-1": 224, "symmetry": "A2u (∥ c)", "relative_intensity": 30, "raman_active": false, "kinetic_energy": "O 76%"}, {"frequency_cm-1": 299, "symmetry": "Eu (⊥ c)", "relative_intensity": 37, "raman_active": false, "kinetic_energy": "O 84%, Cu 16%"}, {"frequency_cm-1": 601, "symmetry": "Eu (⊥ c)", "relative_intensity": 100, "raman_active": false, "kinetic_energy": "O 86%", "motion": "stretches Cu–O"}]}, "measured": ["The measured highest infrared-active phonon that isn't an LO mode is 573 cm⁻¹, at 300 K, by infrared reflectivity, on a film (Dore et al., arXiv:cond-mat/9702235, 1997).", "A measured frequency includes anharmonicity, which a harmonic one leaves out, and a mode that the measurement doesn't see can lie higher."], "ground_state": {"method": "r²SCAN", "program": "dft", "energy_above_hull_meV_per_atom": 8, "magnetic_order": "antiferromagnetic"}, "notes_on_the_results": {"notes": ["In r²SCAN the gap is under 0.3 eV, so the crystal was relaxed again in PBEsol+U, with a U of 7 eV on Cu. These results are for that crystal, and the structure that is given is the one from which it began. The new cell is 0.5% smaller, and its gap on the k-mesh is 0.39 eV.", "The Born charges, as means over directions and each element's atoms, are 2.44 for Ca, 1.92 for Cu and −2.18 for O. A line's dipole needn't follow from the mean Born charges, since their principal values run from 0.38 to 2.69 for Cu and from −3.33 to −1.55 for O.", "The remaining notes are on the crystal's structure and ground state.", "The crystal's relaxation began in space group Cmme with 8 atoms in the primitive cell, and ended within 0.03 Å of the higher symmetry of space group P4/mmm.", "Learned potentials relaxed some other structures of this formula and put them higher, and DFT didn't calculate them, so one may still be lower.", "Without a U, the gap in r²SCAN of a compound with moments on an open d shell can be several times too narrow."]}, "run_times": {"this_property": ["PBEsol+U single point, 7 runs (spin-polarised): from 6 s (16 atoms, 36 k-points, light settings) to 25 s (16 atoms, 256 k-points) on 4 vCPUs (Intel Xeon), summing to 89 s.", "PBEsol+U search for the lowest filling of the orbitals, 2 runs (16 atoms, 3×3×3 k-mesh, spin-polarised, light settings): 8 to 11 s each on 4 vCPUs (Intel Xeon).", "PBEsol+U relaxation (16 atoms, 96 k-points, spin-polarised, 5 steps): 26 s on 4 vCPUs (Intel Xeon).", "PBEsol+U single point with band energies, 3 runs (8 atoms, 384 k-points, spin-polarised): from 6 s (bands at 40 k-points) to 23 s (bands at 147 k-points) on 4 vCPUs (Intel Xeon), summing to 39 s.", "PBEsol+U DFPT Γ-point phonons, permittivity and Born charges with their ground state (8 atoms, 256 k-points, further k-points of its own for the field's response, spin-polarised): 50 s on 16 vCPUs (Intel Xeon).", "Together these used 25 vCPU-minutes."]}}